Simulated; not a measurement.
{"material": "amorphous SiO₂/largely crystalline HfO₂ with an oxide layer of 50% In and 50% Zr", "family": "dipole layers between amorphous silica and largely crystalline hafnia", "design": {"dopant": "Zr", "codopant": "In", "share": 50}, "added_cations_1e14_per_cm2": {"In": 3.63, "Zr": 3.63}, "method": "Learned potentials made this structure. NEP89 quenched the two films, and PET-MAD relaxed them, and then, with every mass set to 25 u, melted the middle of the stack at 5000 K, held it at 3200 K for 4.5 ps, cooled it to 1400 K in 9 ps and then to 100 K, and relaxed it. r²SCAN at 500 eV (PAW, Γ point, dipole correction) then relaxed it for up to 12 steps, towards 0.12 eV/Å. Atoms tagged 0 stayed where the potentials put them, and those tagged 2 moved as one body. The undoped stacks' and crystalline oxides' values were calculated beforehand in the DFT code, with the same PAW files. A threshold shift is the vacuum step of a blank, which is the same stack with a layer of HfO₂, less this stack's.", "check_against_measurements": "This method missed its check: for six elements, differences between mean shifts were 0.32 V off, where 0.25 was allowed and predicting no change gives 0.44. That supports a large change's direction, and not its size. The other quantities are unchecked. No measured shift was compared for In. No measured shift was compared for Zr.", "limits": "There is no silicon channel, gate metal or fixed charge, and the layer was put at the interface by hand. The potentials have no explicit long-range electrostatics. PET-MAD's energies favour large dipoles more than r²SCAN's do, so it probably exaggerates differences between layers. The slab's free faces can set its gap. The melt's height is fixed by an assumed volume for each oxide, which the added thickness mostly repeats.", "note": "This is one small glass. Its step scatters from glass to glass by 0.6 to 1.2 V, depending on the layer, so only the mean of many is a prediction. A state's shares are as the DFT code divides it among the atoms, and another division would give other shares.", "zero_of_the_shifts": "The blank only adds HfO₂ to HfO₂, which should shift nothing, yet its vacuum step lies 0.26 ± 0.05 V from that of the stack with no layer, for an unknown cause. So the zero of these shifts is unsure by about that much, and those from the blank were mostly more negative than the measured ones. This layer's mean shift is negative from the blank and positive from the stack with no layer, so the calculation doesn't show which way it moves a threshold.", "threshold_shift_of_all_cells_V": {"mean": -0.121, "standard_error": 0.066, "cells": 128, "mean_from_the_stack_with_no_layer": 0.144}, "r2SCAN": {"vacuum_step_hafnia_less_silica_eV": -1.634, "slab_gap_eV": 3.077, "highest_filled_state_shares": {"Si": 0.0, "O": 0.93, "Hf": 0.02, "In": 0.0, "Zr": 0.04}, "lowest_empty_state_shares": {"Si": 0.02, "O": 0.51, "Hf": 0.05, "In": 0.39, "Zr": 0.03}, "threshold_shift_V": 0.126, "largest_force_left_eV_per_angstrom": 0.099, "dopants": {"In": {"effective_coordination_number": 4.63, "oxygen_bond_angstrom": 2.124, "share_of_its_oxygens_on_Si": 0.35, "share_of_its_oxygens_on_Hf": 0.65}, "Zr": {"effective_coordination_number": 5.23, "oxygen_bond_angstrom": 2.082, "share_of_its_oxygens_on_Si": 0.32, "share_of_its_oxygens_on_Hf": 0.74}}, "Si_O_Si_bridges": 41, "oxygens_on_one_Si": 14, "O_O_bonds": 0}, "structure_from_the_learned_potentials": {"cell_angstrom": [10.5, 10.5, 29.0], "elements": "Si O O O O O O Si O Si O O Si O Si Si O O O O O O O Si O Si Si Si O Si O O Si O Si O O O Si Si O O O O O O Si Si O O O O O O Si Si O O O O O Si Si O O O O Si O Si O Si O Hf Hf O Hf Hf Hf O O Hf Hf O O Hf Hf O Hf O O O O O O O Hf O Hf Hf O O O Hf O O O O O O Hf O O Hf O O O Hf O O O Hf O O O Hf O Hf O O O O O O O Hf Hf O Hf Hf O O O O In Zr O In O O Zr Zr O O O O O O O Zr In In O O O O", "tags": "0001010101010001011001101010100111000001011010011110001100101100101111101222212122212212112121222111122122112211111112222221122111212121122121111111111111111111111111", "positions_angstrom": [[4.192, 7.309, 6.182], [10.113, 2.678, 6.858], [5.676, 0.878, 5.06], [7.091, 4.509, 12.212], [7.445, 2.252, 6.565], [2.546, 5.579, 10.551], [2.158, 2.069, 6.336], [3.979, 4.817, 10.561], [2.629, 6.923, 5.954], [7.604, 3.44, 13.246], [1.363, 6.406, 8.282], [3.905, 3.352, 9.82], [7.486, 5.762, 8.516], [6.693, 7.176, 8.403], [5.198, 10.013, 5.879], [9.006, 0.186, 9.57], [8.448, 8.192, 6.315], [7.688, 5.486, 10.069], [10.422, 8.617, 11.813], [10.499, 6.681, 5.915], [5.989, 3.708, 5.192], [1.903, 2.208, 10.955], [1.821, 8.157, 10.07], [3.377, 1.341, 7.132], [0.338, 6.573, 13.495], [1.363, 6.176, 6.655], [9.28, 3.453, 15.475], [5.959, 2.256, 5.942], [8.482, 0.158, 11.098], [1.162, 3.162, 7.018], [6.44, 9.789, 6.9], [8.731, 4.175, 14.126], [1.47, 6.57, 9.87], [0.105, 10.283, 9.721], [8.837, 1.728, 7.163], [5.156, 6.067, 5.822], [8.263, 9.516, 8.718], [6.666, 4.734, 7.562], [5.213, 7.354, 9.02], [6.103, 6.432, 16.568], [4.788, 8.552, 5.276], [0.044, 1.252, 12.545], [4.895, 5.862, 9.7], [4.737, 2.256, 7.042], [4.909, 8.367, 13.752], [1.644, 3.34, 8.574], [6.424, 5.077, 5.968], [8.987, 0.74, 12.545], [0.206, 4.131, 15.828], [1.981, 10.221, 11.643], [6.228, 3.046, 14.102], [8.926, 6.031, 7.833], [8.643, 1.626, 8.77], [3.774, 10.405, 6.548], [1.61, 1.209, 12.191], [10.151, 7.037, 12.116], [4.245, 7.67, 7.78], [7.83, 5.786, 5.468], [5.068, 8.61, 9.988], [1.404, 4.589, 6.332], [4.372, 4.438, 12.114], [0.945, 9.322, 10.762], [8.938, 6.659, 6.322], [8.978, 0.225, 6.55], [8.073, 2.082, 12.588], [2.813, 1.052, 8.629], [0.14, 6.273, 10.754], [2.584, 2.437, 9.52], [8.768, 10.214, 13.748], [7.344, 5.961, 11.575], [6.041, 6.845, 11.964], [8.029, 9.513, 7.108], [2.403, 4.111, 18.31], [9.535, 1.558, 23.513], [4.288, 9.391, 22.412], [0.789, 7.952, 23.937], [6.036, 1.556, 23.514], [7.686, 8.603, 18.113], [9.535, 6.807, 23.512], [3.847, 6.824, 19.227], [2.537, 8.274, 22.12], [7.785, 9.394, 22.416], [2.537, 6.804, 23.509], [4.321, 4.346, 20.199], [0.783, 5.511, 23.879], [0.786, 4.14, 22.411], [9.537, 0.473, 19.765], [7.781, 5.514, 23.886], [0.832, 2.729, 17.949], [0.658, 9.695, 20.293], [7.787, 2.706, 23.94], [7.787, 1.769, 20.007], [6.037, 3.026, 22.124], [6.232, 7.66, 19.125], [7.788, 7.955, 23.94], [4.286, 7.952, 23.938], [7.785, 4.144, 22.414], [1.17, 1.618, 16.301], [4.63, 1.972, 13.075], [6.111, 0.572, 19.887], [6.118, 2.642, 18.058], [2.536, 3.024, 22.119], [4.284, 2.703, 23.938], [4.141, 2.993, 18.615], [7.782, 0.265, 23.888], [9.524, 0.305, 21.929], [4.112, 2.899, 16.387], [5.748, 5.171, 17.608], [0.789, 2.702, 23.937], [2.532, 0.3, 21.927], [9.773, 5.721, 19.791], [5.985, 9.993, 18.241], [9.211, 7.375, 18.784], [2.453, 5.528, 19.801], [0.86, 1.636, 19.678], [4.288, 9.613, 20.25], [7.498, 9.632, 16.183], [0.787, 9.39, 22.412], [9.535, 8.279, 22.124], [6.032, 0.304, 21.928], [0.783, 0.262, 23.881], [4.286, 4.142, 22.411], [2.533, 5.55, 21.927], [5.024, 7.636, 16.602], [3.862, 9.909, 16.621], [6.037, 6.804, 23.513], [6.03, 5.553, 21.926], [4.364, 8.599, 18.387], [0.789, 4.431, 20.418], [2.354, 9.196, 18.497], [4.287, 0.261, 23.884], [1.008, 6.832, 19.501], [6.037, 8.277, 22.125], [4.362, 1.632, 20.035], [9.524, 5.554, 21.927], [1.19, 5.818, 15.111], [8.079, 3.222, 18.596], [9.536, 3.028, 22.124], [2.536, 1.555, 23.511], [2.442, 0.262, 19.819], [4.286, 5.51, 23.882], [7.996, 3.698, 16.526], [7.814, 9.697, 20.214], [7.775, 4.702, 20.051], [5.836, 5.82, 19.792], [3.058, 1.108, 16.032], [7.555, 7.025, 16.768], [5.54, 9.473, 15.408], [8.565, 6.781, 12.218], [1.135, 6.836, 16.739], [5.946, 3.628, 16.101], [0.554, 8.316, 17.935], [4.802, 0.894, 14.692], [9.239, 1.881, 15.263], [9.834, 4.306, 18.387], [9.436, 1.828, 18.085], [3.007, 5.661, 14.55], [5.22, 0.61, 11.939], [9.427, 9.806, 18.071], [9.324, 10.428, 15.728], [5.384, 9.041, 11.881], [4.686, 6.154, 13.506], [2.619, 1.639, 13.408], [5.922, 5.534, 15.179], [0.335, 9.265, 16.064], [2.834, 1.491, 18.119]]}, "structure_after_r2SCAN": {"cell_angstrom": [10.5, 10.5, 29.0], "elements": "Si O O O O O O Si O Si O O Si O Si Si O O O O O O O Si O Si Si Si O Si O O Si O Si O O O Si Si O O O O O O Si Si O O O O O O Si Si O O O O O Si Si O O O O Si O Si O Si O Hf Hf O Hf Hf Hf O O Hf Hf O O Hf Hf O Hf O O O O O O O Hf O Hf Hf O O O Hf O O O O O O Hf O O Hf O O O Hf O O O Hf O O O Hf O Hf O O O O O O O Hf Hf O Hf Hf O O O O In Zr O In O O Zr Zr O O O O O O O Zr In In O O O O", "tags": "0001010101010001011001101010100111000001011010011110001100101100101111101222212122212212112121222111122122112211111112222221122111212121122121111111111111111111111111", "positions_angstrom": [[4.192, 7.309, 6.182], [10.113, 2.678, 6.858], [5.676, 0.878, 5.06], [6.907, 4.574, 12.132], [7.445, 2.252, 6.565], [2.507, 5.61, 10.553], [2.158, 2.069, 6.336], [3.93, 4.832, 10.552], [2.629, 6.923, 5.954], [7.48, 3.538, 13.167], [1.363, 6.406, 8.282], [3.894, 3.374, 9.799], [7.486, 5.762, 8.516], [6.693, 7.176, 8.403], [5.198, 10.013, 5.879], [8.973, 0.2, 9.576], [8.448, 8.192, 6.315], [7.673, 5.519, 10.069], [10.318, 8.647, 11.787], [10.499, 6.681, 5.915], [5.989, 3.708, 5.192], [1.938, 2.209, 10.964], [1.772, 8.183, 10.102], [3.377, 1.341, 7.132], [0.246, 6.618, 13.455], [1.363, 6.176, 6.655], [9.07, 3.656, 15.388], [5.959, 2.256, 5.942], [8.399, 0.201, 11.081], [1.162, 3.162, 7.018], [6.44, 9.789, 6.9], [8.591, 4.351, 14.005], [1.427, 6.596, 9.871], [0.074, 10.324, 9.742], [8.837, 1.728, 7.163], [5.156, 6.067, 5.822], [8.263, 9.516, 8.718], [6.666, 4.734, 7.562], [5.213, 7.354, 9.02], [5.886, 6.61, 16.466], [4.788, 8.552, 5.276], [-0.063, 1.357, 12.469], [4.869, 5.874, 9.71], [4.737, 2.256, 7.042], [4.753, 8.549, 13.652], [1.644, 3.34, 8.574], [6.424, 5.077, 5.968], [8.877, 0.852, 12.508], [0.012, 4.28, 15.805], [1.882, 10.243, 11.711], [6.119, 3.149, 14.034], [8.926, 6.031, 7.833], [8.643, 1.626, 8.77], [3.774, 10.405, 6.548], [1.51, 1.252, 12.198], [10.051, 7.067, 12.079], [4.245, 7.67, 7.78], [7.83, 5.786, 5.468], [5.062, 8.646, 9.945], [1.404, 4.589, 6.332], [4.251, 4.437, 12.123], [0.882, 9.347, 10.786], [8.938, 6.659, 6.322], [8.978, 0.225, 6.55], [7.977, 2.201, 12.486], [2.813, 1.052, 8.629], [0.082, 6.302, 10.732], [2.589, 2.437, 9.514], [8.643, 10.362, 13.73], [7.238, 6.025, 11.547], [5.951, 6.937, 11.933], [8.029, 9.513, 7.108], [2.163, 4.342, 18.169], [9.297, 1.83, 23.39], [4.049, 9.663, 22.289], [0.55, 8.224, 23.814], [5.798, 1.828, 23.391], [7.46, 8.811, 18.003], [9.297, 7.079, 23.389], [3.605, 7.05, 19.071], [2.299, 8.547, 21.997], [7.547, 9.666, 22.292], [2.298, 7.076, 23.386], [4.076, 4.584, 20.072], [0.545, 5.784, 23.756], [0.548, 4.413, 22.288], [9.305, 0.709, 19.64], [7.543, 5.786, 23.763], [0.601, 2.951, 17.805], [0.422, 9.947, 20.18], [7.549, 2.978, 23.816], [7.557, 2.007, 19.891], [5.798, 3.299, 22.001], [5.993, 7.906, 19.038], [7.549, 8.228, 23.817], [4.047, 8.225, 23.815], [7.547, 4.416, 22.291], [0.915, 1.759, 16.198], [4.47, 2.162, 12.99], [5.871, 0.808, 19.752], [5.89, 2.842, 17.927], [2.298, 3.296, 21.996], [4.046, 2.975, 23.815], [3.905, 3.228, 18.471], [7.543, 0.537, 23.765], [9.286, 0.577, 21.806], [3.873, 3.106, 16.245], [5.501, 5.353, 17.501], [0.55, 2.975, 23.814], [2.294, 0.572, 21.804], [9.541, 5.955, 19.676], [5.749, 10.22, 18.107], [8.996, 7.604, 18.67], [2.217, 5.757, 19.671], [0.619, 1.872, 19.544], [4.063, 9.868, 20.12], [7.317, 9.833, 16.1], [0.549, 9.663, 22.288], [9.297, 8.551, 22.001], [5.793, 0.576, 21.805], [0.545, 0.534, 23.758], [4.048, 4.414, 22.288], [2.295, 5.822, 21.804], [4.824, 7.832, 16.49], [3.618, 10.087, 16.475], [5.798, 7.076, 23.39], [5.792, 5.825, 21.803], [4.122, 8.829, 18.255], [0.561, 4.671, 20.297], [2.128, 9.441, 18.399], [4.048, 0.534, 23.76], [0.778, 7.064, 19.391], [5.799, 8.549, 22.002], [4.136, 1.887, 19.907], [9.286, 5.826, 21.804], [1.082, 5.936, 15.084], [7.846, 3.452, 18.486], [9.298, 3.3, 22.001], [2.298, 1.827, 23.388], [2.21, 0.51, 19.689], [4.048, 5.783, 23.759], [7.785, 3.928, 16.417], [7.579, 9.943, 20.092], [7.538, 4.942, 19.94], [5.6, 6.048, 19.662], [2.825, 1.286, 15.884], [7.333, 7.198, 16.706], [5.362, 9.682, 15.316], [8.473, 6.811, 12.198], [0.967, 7.043, 16.642], [5.729, 3.788, 15.979], [0.344, 8.533, 17.835], [4.672, 1.112, 14.639], [8.996, 2.092, 15.15], [9.596, 4.523, 18.293], [9.193, 2.051, 17.943], [2.895, 5.8, 14.495], [5.054, 0.781, 11.873], [9.207, 10.029, 17.958], [9.167, 10.662, 15.709], [5.281, 9.215, 11.803], [4.546, 6.326, 13.422], [2.462, 1.718, 13.449], [5.749, 5.697, 15.083], [0.16, 9.457, 15.98], [2.608, 1.72, 17.987]]}, "run_times": ["melt and quench of 2 cells with the learned potential PET-MAD, 64 runs (166 atoms): 2,356 to 4,833 s each on 4 vCPUs (AMD EPYC, Intel Xeon).", "r²SCAN relaxation, 128 runs (166 atoms): 92 to 1,070 s each on 16 vCPUs (AMD EPYC, Intel Xeon).", "HSE06 single point, 4 runs (166 atoms): 469 to 972 s each on 16 vCPUs (AMD EPYC, Intel Xeon)."]}